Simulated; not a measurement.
{"property": "capture of carriers at a defect's level", "host": "wurtzite ZnO", "formula": "ZnO", "space_group": "P6_3mc", "defect": "S on a site of O next to a vacancy of Zn", "symbol": "S_O–v_Zn", "level": "(0/-1)", "series": ["Capture at the levels of S_O–v_Zn in wurtzite ZnO", "Capture at the (0/-1) level of S_O in wurtzite ZnO, alone and with a neighbouring defect", "Capture at the (0/-1) level of v_Zn in wurtzite ZnO, alone and with a neighbouring defect"], "method": "Every value is calculated by DFT, and not measured, in our plane-wave PAW DFT code. Each is under its method's name: the screened hybrid HSE06; DD-r²SCAN, which is r²SCAN with a share of 1/ε∞ = 0.229 of unscreened exact exchange; the middle-range hybrid HISS; or plain r²SCAN, whose gap is too narrow. The cell has 140 sites, on r²SCAN's lattice, with one mean-value k-point and smooth cutoffs centred on 510 eV (HSE06 and HISS) and 540 eV (DD-r²SCAN and r²SCAN). Each charge's start came from a search of many sites, shapes and spins in r²SCAN and HSE06, on an earlier build. HSE06 relaxed those starts. To find two states that a downhill path joins, one charge's structure is then given the other charge and relaxed. Each method relaxed both states at those spins, and followed each along the line through the minima, with closed shells kept unpolarised. Lower electronic states were searched for at both minima's structures, and not at the other points. The points take a looser SCF tolerance than the default, which moved a test's energy by under 0.2 meV. Where the carrier leaves its orbital on the defect, the difference of the two curves is extended as a straight line. Levels have Kumagai and Oba's correction (Phys. Rev. B 89, 195205), and count from that method's own band edges. The ions beyond the cell are added, as a second vibration that a point charge displaces, to the relaxation energies, Huang–Rhys factors, light, barriers and cross-sections. Cross-sections follow Alkauskas, Yan and Van de Walle (Phys. Rev. B 90, 075202), on each method's anharmonic curves. All take HSE06's electron–phonon coupling with the bands within 26 meV of the edge, uncorrected for the cell's charge, and a point charge's Sommerfeld factor at HSE06's harmonic mean mass. That analysis is by our own code. There is no spin–orbit coupling, dispersion term, vibrational entropy or narrowing of the gap by vibrations.", "lab_check": {"result": "This kind missed most of the marks that were set before it was compared with measurements. Only its levels passed. The figures are HSE06's, mostly for Si, Ge and GaN, and no gate oxide or silicon nitride was checked.", "levels": "Passed in HSE06 and DD-r²SCAN, and missed in the other two. 55 of 57 were found, and missed by 0.13 eV on average (10% of the gap), and by up to 0.67. DD-r²SCAN's missed by 0.13, HISS's by 0.18 and r²SCAN's by 0.28. Differences within a host missed by 0.14 eV, which is 90% of their mean size, though those over 0.2 eV had the right sign in 93% of pairs. The only three in oxides (Ga₂O₃ and ZnO) were all about 0.4 eV too shallow (34 to 71% of their depth). HSE06's gaps of GaN and AlN are 8% too narrow, and the other hybrids' 5 to 16% too wide. Oxides' gaps may be further off.", "relaxation_energies": "Missed. 20 were too large by 0.17 eV on average (53% of the measured mean), as an offset and not a factor, and the other hybrids' were larger still. In GaN about 0.07 eV of that comes from how the measured ones are defined. Changes within a host were good to 28%, and those over 0.1 eV had the right sign in 96% of pairs. Ten phonon energies were 37% too low, largely as they leave out the ions beyond the cell.", "light": "Missed. All 16 energies were too low, by 0.45 eV on average (17%; DD-r²SCAN's missed by 12% and HISS's by 11%) and by up to 1.3 in ZnO, though changes over 0.2 eV within a host all had the right sign. Ten widths in GaN were within 11% on average, but their order was unreliable.", "cross_sections": "Missed badly. 30 of 44 got a value. The 16 that release under three times their relaxation energy were off by a median factor of 10, and by up to 10⁵. The other 14 were off by a median factor of about 6,000, and by up to 10¹⁰ or more, nearly all too low, as were all 7 at attractive centres.", "barriers": "Missed. The cross-sections' own had a value for only 11, which missed by 0.02 eV on average, or as much as their size. Of the 16 classical barriers on the curves, 8 were under 0.1 eV, and the rest were 0.12 to 2.3 eV. So a high barrier or a small cross-section here doesn't show that the real capture is slow."}, "known_error": "A random sample, of 69 levels of 25 defects, was repeated in HSE06 in a cell about twice as large, at one k-point. In gaps over 2 eV the levels moved by 0.3% of the gap on average, the relaxation energies by 1.5% of their mean and the barriers by 5% of theirs. In narrower gaps those were 1.3%, 7% and 27%, the last mostly in a few cases. Cross-sections typically moved under twofold, but at worst by over 10⁵ (in Ge). By the later, fuller set of those repeats, about one in nine distances between the minima, and one in seven Huang–Rhys factors, moved by 10% or more. Searching 26 crossings in all coordinates changed their barriers by about 20% of their mean, and lowered 5 by over 0.1 eV. In a small cell, VASP's HSE06 repeated 172 sums of the two relaxation energies to 0.3% of their mean in the wider gaps, and to 0.5% in the narrower. In one more it ended in another electronic state, and was 55% higher. A barrier that rests on an extended curve is rough. Searching 61 defects again, with three times the random moves, found a lower state at 7 of their 183 stable charges (4%).", "definitions": "Q is the mass-weighted distance along the straight line from the higher charge's minimum (x = 0) to the lower's (x = 1). A charge's relaxation energy is its energy at the other's structure above its own minimum. Its phonon energy is from the cell's curvature along Q about that minimum, and its Huang–Rhys factor counts the phonons in its relaxation. A barrier on the curves is the least classical energy at which the two states meet, with the carrier at its band's edge. Tunnelling or a crossing off the line can make a real activation energy far lower, and a repulsive centre's field adds to it. Marcus's is (released − λ)²/4λ, for the mean relaxation energy λ, where the two are within twofold. A capture is inverted if it releases more than the final charge's relaxation energy. Light's energies are vertical ones, between the level and that band's edge. They're given where they lie in the gap and both charges keep the carrier on the defect, and don't show that it glows. A width is at half height, for a Gaussian. It takes one vibration along the line for all those in the cell, and so is narrower than they would give wherever soft and stiff ones both take part. A cross-section is for direct capture by many phonons alone, into one final structure, and is the coefficient over √(3kT/m), with the density-of-states mass. It leaves out capture through excited or hydrogen-like states, other vibrations, Auger capture and light, so a real one can be far larger. The carrier is taken to be in its band, though many oxides trap holes by themselves. A host's atom between the sites, with an empty site beside it, has sometimes just swung aside by about 1 Å, with its bonds whole. A small v is a vacancy.", "notes_with_values_in_HSE06_unless_they_name_another_method": ["Some of these results are doubtful; see the notes after them."], "band_gap_eV": {"HSE06": 2.54, "DD-r²SCAN": 3.35, "HISS": 3.46, "r²SCAN": 1.26}, "level_above_valence_band_eV": {"HSE06": 1.89, "DD-r²SCAN": 2.14, "HISS": 2.37, "r²SCAN": 0.53}, "distance_between_the_minima_u½Å": {"HSE06": 6.67, "DD-r²SCAN": 6.97, "HISS": 7.01, "r²SCAN": 6.78}, "longest_move_of_an_atom_Å": {"HSE06": 0.69, "DD-r²SCAN": 0.77, "HISS": 0.82, "r²SCAN": 0.69}, "part_of_each_relaxation_energy_from_ions_beyond_the_cell_eV": 0.21, "states": [{"charge": 0, "net_spin_μB": 0, "structure_in_HSE06": "One S lies between the sites, with 1 O at 1.72 Å and 2 Zn at 2.38 Å. A 4-fold site of Zn is empty, 1.03 Å from the S. A 4-fold site of O is empty, 1.10 Å from the S. The two empty sites are 1.97 Å apart.", "relaxation_is_a_rough_one_from_an_extended_curve_in": "r²SCAN", "relaxation_energy_eV": {"HSE06": 1.84, "DD-r²SCAN": 1.97, "HISS": 2.55, "r²SCAN": 0.62}, "phonon_energy_meV": {"HSE06": 58, "DD-r²SCAN": 61, "HISS": 67, "r²SCAN": 52}, "Huang_Rhys_factor": {"HSE06": 31.0, "DD-r²SCAN": 32.0, "HISS": 38.0, "r²SCAN": 11.0}}, {"charge": -1, "net_spin_μB": 1, "structure_in_HSE06": "One S lies 0.46 Å from a 4-fold site of O, with 3 Zn at 2.30 to 2.31 Å. A 4-fold site of Zn is empty, 1.51 Å from the S.", "relaxation_is_a_rough_one_from_an_extended_curve_in": "HSE06, DD-r²SCAN, HISS and r²SCAN", "relaxation_energy_eV": {"HSE06": 2.12, "DD-r²SCAN": 2.4, "HISS": 2.54, "r²SCAN": 2.15}, "phonon_energy_meV": {"HSE06": 25, "DD-r²SCAN": 26, "HISS": 26, "r²SCAN": 27}, "Huang_Rhys_factor": {"HSE06": 79.0, "DD-r²SCAN": 89.0, "HISS": 92.0, "r²SCAN": 76.0}}], "electron_capture": {"reaction": "S_O–v_Zn(0) + e⁻ → S_O–v_Zn(-1)", "centre": "neutral", "energy_released_eV": {"HSE06": 0.66, "DD-r²SCAN": 1.21, "HISS": 1.09, "r²SCAN": 0.73}, "Marcus's_barrier_eV": {"HSE06": 0.22, "DD-r²SCAN": 0.11, "HISS": 0.21}, "absorbed_light_that_frees_the_carrier_eV": {"HSE06": 2.5, "DD-r²SCAN": 3.18}, "doubts_on_the_cross_section": "The coupling along the line is very weak, as it is where symmetry forbids it, so other vibrations, or a band just past the edge, may carry the capture.", "direct_multiphonon_cross_section_at_300_K_cm²": {"HSE06": 7.7e-24, "DD-r²SCAN": 7.2e-21, "HISS": 8.7e-23, "r²SCAN": 4.5e-23}, "its_range_among_the_hybrids_in_decades": 3.0, "in_HSE06": {"coupling_eV_per_u½Å": 0.003, "coupling_taken_at": "S_O–v_Zn(-1)", "Sommerfeld_factor_at_300_K": 1.0, "coefficient_at_300_K_cm³_per_s": 1.8e-16, "cross_section_cm²": {"150 K": "under 1e-24", "450 K": 1.3e-21}, "its_activation_energy_near_300_K_eV": 0.39}}, "hole_capture": {"reaction": "S_O–v_Zn(-1) + h⁺ → S_O–v_Zn(0)", "centre": "attractive", "energy_released_eV": {"HSE06": 1.89, "DD-r²SCAN": 2.14, "HISS": 2.37, "r²SCAN": 0.53}, "barrier_rests_on_an_extended_curve_in": "r²SCAN", "barrier_on_the_curves_eV": {"HSE06": 0.0, "DD-r²SCAN": 0.03, "HISS": 0.03, "r²SCAN": 0.01}, "Marcus's_barrier_eV": {"HSE06": 0.0, "DD-r²SCAN": 0.0, "HISS": 0.0}, "emitted_light_eV": {"DD-r²SCAN": 0.17}, "no_cross_section": "No usable electron–phonon coupling was obtained."}, "agreement_between_methods": {"the_level_lies": {"in the gap's upper half": "HSE06, DD-r²SCAN and HISS", "in the gap's lower half": "r²SCAN"}, "the_lower_barrier_on_the_curves_is": {"the hole's": "HSE06, DD-r²SCAN, HISS and r²SCAN"}, "the_electron's_capture_is": {"not inverted": "HSE06, DD-r²SCAN, HISS and r²SCAN"}, "the_hole's_capture_is": {"inverted": "HSE06 and DD-r²SCAN", "not inverted": "HISS and r²SCAN"}, "range_of_λ_among_the_hybrids_as_percent_of_its_mean": 25}, "atoms_in_HSE06": {"orbital_that_takes_the_carrier": "By Löwdin's projections at x = 0.5 and one k-point, which can make like atoms differ, it has 46% on S1 (mostly p) and 26% on O1 (mostly p), and 2% on the half of the atoms that is furthest from the defect.", "bonds_and_near_distances_that_change_most_Å_from_0_to_-1": ["O1–S1 1.722 → 3.022", "Zn3–S1 3.236 → 2.308", "Zn6–O1 2.201 → 1.894", "O1–Zn5 2.198 → 1.894", "O3–O1 3.309 → 3.542", "O3–O2 3.727 → 3.495", "O1–O2 3.307 → 3.531", "Zn4–O1 2.059 → 1.895", "Zn4–O4 1.931 → 2.014"], "columns": "atom | place at x = 0, in Å from the defect's middle | move to x = 1, in Å | moments at x = 0 and 1, in μB | Bader charges likewise", "nearest_atoms": ["S1 | 0.00 0.06 0.26 | -0.01 0.40 -0.56 | 0.00 0.53 | 0.01 -0.61", "O1 | 0.00 -0.64 1.84 | 0.00 -0.29 0.55 | 0.00 0.08 | -1.19 -1.26", "Zn1 | -1.66 1.75 0.32 | -0.10 0.08 -0.04 | 0.00 0.03 | 1.20 1.22", "Zn2 | 1.67 1.75 0.33 | 0.09 0.07 -0.04 | 0.00 0.03 | 1.20 1.22", "O2 | -1.86 -2.06 -0.49 | 0.12 0.11 -0.01 | 0.00 0.10 | -1.29 -1.24", "O3 | 1.86 -2.07 -0.49 | -0.11 0.10 -0.02 | 0.00 0.08 | -1.29 -1.25", "Zn3 | 0.00 0.83 -2.88 | 0.00 -0.03 0.30 | 0.00 0.03 | 1.27 1.22", "Zn4 | 0.00 1.13 2.89 | 0.00 -0.21 -0.11 | 0.00 0.00 | 1.31 1.31", "Zn5 | -1.64 -1.87 2.63 | 0.04 -0.01 0.11 | 0.00 0.00 | 1.32 1.31", "Zn6 | 1.64 -1.87 2.63 | -0.04 -0.02 0.11 | 0.00 0.00 | 1.32 1.31", "O4 | 0.00 0.92 4.81 | 0.00 0.02 -0.01 | 0.00 0.00 | -1.31 -1.31"]}, "curves_in_HSE06": {"columns": "x | Q in u½Å | the cell's energy in eV above its own minimum, of S_O–v_Zn(0) | of S_O–v_Zn(-1). Brackets mark a point that the curve leaves out, as one charge's electrons are changing their state there or before it, and a dash one that wasn't obtained.", "points": ["-0.29 | -1.96 | 2.678 | (4.136)", "-0.23 | -1.57 | 1.455 | (2.914)", "-0.17 | -1.12 | 0.622 | (2.081)", "-0.13 | -0.86 | 0.330 | (1.787)", "0.00 | 0.00 | 0.000 | (1.432)", "0.17 | 1.11 | 0.284 | 1.224", "0.33 | 2.22 | 0.808 | 0.724", "0.50 | 3.34 | 1.268 | 0.384", "0.67 | 4.45 | 1.505 | 0.189", "0.83 | 5.56 | 1.572 | 0.065", "1.00 | 6.67 | 1.629 | 0.000", "1.27 | 8.49 | 2.123 | 0.374", "1.33 | 8.91 | 2.375 | 0.614", "1.47 | 9.81 | 3.221 | 1.446", "1.59 | 10.62 | 4.447 | 2.669"]}, "host_crystal": {"primitive_cell_Å": ["3.2354 0.0000 0.0000", "-1.6177 2.8020 0.0000", "0.0000 0.0000 5.2115"], "supercell_matrix": [[2, 4, -1], [1, -3, -1], [-4, -3, -1]], "nearest_image_Å": 12.4, "means_over_directions_in_r²SCAN": {"optical_permittivity": 4.36, "static_permittivity": 9.08, "mean_longitudinal_optical_phonon_meV": 70}, "masses_of_one_band_and_valley_in_HSE06": {"electron": {"density_of_states": 0.25, "harmonic_mean": 0.25}, "hole": {"density_of_states": 1.7, "harmonic_mean": 0.7}}}, "notes_on_the_results": {"notes_with_values_in_HSE06_unless_they_name_another_method": ["In S_O–v_Zn(0), S has left its site.", "At the other charge's structure S_O–v_Zn(0) has a lower electronic state than the one whose values are given: by 0.29 eV in HSE06 (net spin 2 μB), 0.46 eV in DD-r²SCAN (net spin 2 μB) and 0.61 eV in HISS (net spin 2 μB).", "S_O–v_Zn(-1) is never the lowest charge (a negative U), by at least 0.20 eV: 0 and -2 are equal at 1.69 eV from the valence band's edge.", "In HSE06, DD-r²SCAN and HISS an atom moves by over 0.6 Å, so one straight vibration describes the change only roughly.", "In r²SCAN a curve has a hump between the minima, so the straight line is a poor path, and its barriers, phonon energies and cross-sections may be far off."]}, "run_times": ["HSE06 relaxation and search for lower electronic states in our DFT code, 3 runs (139 atoms): 21 to 35 s each on one H100.", "HSE06 in our DFT code: both charges' relaxations, the points of both curves, and the searches for lower electronic states (139 atoms): 213 s on one H100.", "HSE06 relaxation of the perfect supercell, and band edges in the primitive cell, in our DFT code (140 atoms): 13 s on one H200.", "HSE06 electron–phonon couplings with the band edges in our DFT code (139 atoms): 78 s on one H100.", "DD-r²SCAN in our DFT code: both charges' relaxations, the points of both curves, and the searches for lower electronic states (139 atoms): 318 s on one H100.", "DD-r²SCAN relaxation of the perfect supercell, and band edges in the primitive cell, in our DFT code (140 atoms): 17 s on one H200.", "HISS in our DFT code: both charges' relaxations, the points of both curves, and the searches for lower electronic states (139 atoms): 299 s on one H100.", "HISS relaxation of the perfect supercell, and band edges in the primitive cell, in our DFT code (140 atoms): 26 s on one H200.", "r²SCAN in our DFT code: both charges' relaxations, the points of both curves, and the searches for lower electronic states (139 atoms): 1,272 s on 32 vCPUs (Intel Xeon 6975P-C).", "r²SCAN relaxation of the perfect supercell, and band edges in the primitive cell, in our DFT code (140 atoms): 12 s on 32 vCPUs (AMD EPYC)."]}